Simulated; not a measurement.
{"formula": "Y2Co3Ge5", "space_group": "Ibam", "property": "relaxed structure and formation energy", "method": {"name": "r²SCAN", "program": "dft", "known_error": "On magnetic metals in our tests, it missed measured formation enthalpies by 0.08 eV per atom and volumes by 2% on average. Its competing phases and elements may have used one too. Put on one zero, their energies agreed within 0.13 meV per atom in nine of ten, but about one magnetic run in fifty ended in another state."}, "notes": ["A learned potential took the relaxation's first steps, and DFT finished it. No distortion of lower symmetry was looked for, except any that an order of spins or orbitals brings, so the crystal may be unstable against one.", "The hull is built from a list of measured and predicted phases of these elements, in the same method. Most of those were relaxed by a learned potential and then loosely by DFT, which in a few left the potential's cell as it was.", "In our tests the cohesive energies of 22 transition metals missed by 0.4 eV per atom on average, and a compound carries its elements' errors in proportion.", "The states at the Fermi level are averaged over about 0.1 eV.", "A label such as Co1 counts that element's sites, in the structure's order.", "The formation energy is relative to hcp Y (ferromagnetic in r²SCAN, unlike the real metal; the moments lower it by about 40 meV per atom), ferromagnetic fcc Co (lower in r²SCAN than its usual form) and diamond Ge.", "r²SCAN puts the magnetic metals Cr, Fe and Co too low in energy beside many of their compounds, so one that has been made can seem unstable, most of all where that element is among its competing phases. In our tests, the formation energies of CoSb, Co₂P, Zr₂Co, HfCo₂, FeGe, FeSi and Cr₃Si lay about 0.1 to 0.2 eV per atom above measured ones, but those of Pt's alloys with Cr or Fe (CrPt₃, FePt, FePt₃ and Fe₃Pt) lay about as far below.", "r²SCAN can give a metal moments that are too large, or that the real one lacks, and can choose the wrong order."], "values": {"formation_energy_eV_per_atom": -0.53, "energy_above_hull_meV_per_atom": 0, "cohesive_energy_eV_per_atom": 4.71, "band_gap_eV": 0.0, "states_at_fermi_level_per_eV_per_atom": 0.47, "unenhanced_sommerfeld_coefficient_mJ_per_K2_per_mol_of_atoms": 1.11, "density_g_per_cm3": 7.4, "volume_Å3_per_atom": 16.1, "magnetic_order": "ferromagnetic", "kind_of_order_is_decided_in_this_method": true, "net_moment_μB_per_formula_unit": 0.89, "dimensions_of_bonding": 3, "is_polar": false, "nearest_neighbours_Å": {"Co–Ge": 2.28, "Y–Ge": 2.85}, "neighbours": {"Y": "10 Ge at 2.85 to 3.20 Å and 3 Co (1 at 3.03 and 2 at 3.14 Å)", "Co1": "6 Ge (4 at 2.40 and 2 at 2.65 Å) and 2 Co at 2.89 Å", "Co2": "5 Ge (1 at 2.28, 2 at 2.34 and 2 at 2.39 Å) and 3 Y (1 at 3.03 and 2 at 3.14 Å)", "Ge1": "4 Co at 2.39 Å, 2 Ge at 2.89 Å and 4 Y at 3.11 Å", "Ge2": "3 Co (2 at 2.34 and 1 at 2.65 Å, the nearest two 98° apart), 4 Ge (2 at 2.63 and 2 at 2.89 Å) and 4 Y (2 at 3.11 and 2 at 3.12 Å)", "Ge3": "3 Co (1 at 2.28 and 2 at 2.40 Å), 2 Ge at 2.63 Å and 4 Y (1 at 2.85, 2 at 3.09 and 1 at 3.20 Å)"}, "shortest_distances_of_other_pairs_Å": {"Y–Y": 3.93}, "lowest_mixture_of_other_formulas": [{"formula": "YCo2Ge2", "space_group": "I4/mmm", "share_of_atoms": 0.5, "formation_energy_eV_per_atom": -0.557, "structure_is_from": "the Materials Project"}, {"formula": "YCoGe3", "space_group": "Cmmm", "share_of_atoms": 0.5, "formation_energy_eV_per_atom": -0.502, "structure_is_by_analogy": true}], "energy_above_that_mixture_meV_per_atom": 0}, "structure": {"cell": {"a": 9.609, "b": 11.604, "c": 5.775}, "sites": [["Y", "8j", 0.2345, 0.3639, 0], ["Co", "4a", 0, 0, 0.25], ["Co", "8j", 0.1056, 0.639, 0], ["Ge", "4b", 0.5, 0, 0.25], ["Ge", "8g", 0, 0.2282, 0.25], ["Ge", "8j", 0.1632, 0.0948, 0]], "relaxed_in": "r²SCAN", "before_relaxation": {"source": "a calculated one from the Materials Project", "space_group": "C2/c", "cell": {"a": 11.134, "b": 11.761, "c": 5.757, "beta": 119.12}, "sites": [["Y", "8f", 0.2333, 0.1392, 0.2354], ["Co", "4e", 0, 0.5039, 0.25], ["Co", "8f", 0.1014, 0.1399, 0.6181], ["Ge", "4e", 0, 0.0075, 0.25], ["Ge", "4e", 0, 0.2718, 0.25], ["Ge", "4e", 0, 0.7173, 0.25], ["Ge", "8f", 0.1681, 0.4077, 0.1704]]}}, "notes_on_the_results": {"notes": ["The crystal's relaxation began in space group C2/c with 20 atoms in the primitive cell, and ended within 0.03 Å of the higher symmetry of space group Ibam.", "Another structure of this formula, one from the Materials Project in space group C2/c, is level with the crystal, and has nearly the same volume.", "The relaxed crystal is itself among the listed phases, one built by analogy with a form of Ce₂Co₃Ge₅."]}, "run_times": {"relaxation_and_ground_state": ["r²SCAN single point (20 atoms, 32 k-points, spin-polarised): 37 s on 4 vCPUs (AMD EPYC).", "r²SCAN single point, 11 runs (light settings): from 11 s (20 atoms, 144 k-points) to 3.4 min (80 atoms, 40 k-points, spin-polarised) on 16 vCPUs, summing to 11 min.", "r²SCAN relaxation, 7 runs: from 49 s (20 atoms, 324 k-points, spin-polarised, 2 steps) to 4.8 min (40 atoms, 80 k-points, spin-polarised, 10 steps) on 16 vCPUs (AMD EPYC), summing to 17 min.", "r²SCAN single point with band energies (20 atoms, 324 k-points, bands at 217 k-points, spin-polarised): 88 s on 16 vCPUs (AMD EPYC).", "Together these used 7.8 vCPU-hours."]}}